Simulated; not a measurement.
{"formula": "Ca3Ga2Ge4O14", "space_group": "C2", "property": "relaxed structure and formation energy", "method": {"name": "r²SCAN", "program": "dft", "known_error": "On oxides and halides in our tests, it missed measured formation enthalpies by 0.07 eV per atom and volumes by 1% on average. Its competing phases and elements may have used any of our builds. Put on one zero, their energies agreed within 0.13 meV per atom in nine of ten, but about one magnetic run in fifty ended in another state."}, "notes": ["A learned potential took the relaxation's first steps, and DFT finished it. No distortion of lower symmetry was looked for, except any that an order of spins or orbitals brings, so the crystal may be unstable against one.", "The hull is built from a list of measured and predicted phases of these elements, in the same method. Most of those were relaxed by a learned potential and then loosely by DFT, which in a few left the potential's cell as it was.", "A label such as Ca1 counts that element's sites, in the structure's order.", "Our list of phases has no other structure of this formula, so none was compared.", "The relaxed crystal is itself among the listed phases, one from the Materials Project.", "The gap in r²SCAN is typically 20 to 30% too narrow, by our tests."], "structure": {"cell": {"a": 13.868, "b": 8.166, "c": 4.97, "beta": 91.39}, "sites": [["Ca", "2a", 0, 0, 0], ["Ca", "4c", 0.2137, 0.3821, 0.9998], ["Ga", "4c", 0.1141, 0.7143, 0.4829], ["Ge", "2a", 0, 0.5912, 0], ["Ge", "2b", 0, 0.345, 0.5], ["Ge", "4c", 0.1688, 0.0919, 0.4663], ["O", "4c", 0.0351, 0.7608, 0.7634], ["O", "4c", 0.0681, 0.4384, 0.7556], ["O", "4c", 0.0713, 0.2045, 0.3127], ["O", "4c", 0.1095, 0.5579, 0.2168], ["O", "4c", 0.1539, 0.9033, 0.2997], ["O", "4c", 0.1651, 0.089, 0.8101], ["O", "4c", 0.2308, 0.6812, 0.6817]], "relaxed_in": "r²SCAN", "before_relaxation": {"source": "a calculated one from the Materials Project", "space_group": "C2", "cell": {"a": 13.877, "b": 8.178, "c": 4.982, "beta": 91.49}, "sites": [["Ca", "2a", 0, 0, 0], ["Ca", "4c", 0.2141, 0.3811, 0.9994], ["Ga", "4c", 0.1134, 0.7137, 0.4821], ["Ge", "2a", 0, 0.5895, 0], ["Ge", "2b", 0, 0.3444, 0.5], ["Ge", "4c", 0.1691, 0.0915, 0.4664], ["O", "4c", 0.0342, 0.7598, 0.7627], ["O", "4c", 0.0682, 0.438, 0.7558], ["O", "4c", 0.0714, 0.2041, 0.3129], ["O", "4c", 0.1096, 0.5561, 0.217], ["O", "4c", 0.1539, 0.9029, 0.2995], ["O", "4c", 0.1651, 0.0887, 0.8103], ["O", "4c", 0.2305, 0.6805, 0.6817]]}}, "values": {"formation_energy_eV_per_atom": -2.355, "energy_above_hull_meV_per_atom": 31, "cohesive_energy_eV_per_atom": 5.28, "band_gap_eV": 3.95, "gap_is_direct": false, "least_direct_gap_eV": 3.97, "density_g_per_cm3": 4.57, "volume_Å3_per_atom": 12.23, "magnetic_order": "none", "dimensions_of_bonding": 3, "is_polar": true, "nearest_neighbours_Å": {"Ge–O": 1.71, "Ga–O": 1.83, "Ca–O": 2.32}, "neighbours": {"Ca1": "8 O at 2.34 to 2.69 Å", "Ca2": "8 O at 2.32 to 2.93 Å", "Ga": "5 O (4 at 1.83 to 1.90 and 1 at 2.41 Å) [1 more O at 2.71 Å]", "Ge1": "6 O (2 at 1.86, 2 at 1.89 and 2 at 2.00 Å) [GeO₆ octahedron, angles 83 to 104°]", "Ge2 and Ge3": "4 O at 1.71 to 1.79 Å [GeO₄ tetrahedron, angles 100 to 128°]", "O1": "2 Ga at 1.83 and 2.41 Å, 1 Ge at 1.89 Å and 1 Ca at 2.34 Å", "O2": "2 Ge at 1.74 and 2.00 Å (118° apart) and 1 Ca at 2.38 Å", "O3": "2 Ge at 1.79 Å (122° apart) and 2 Ca at 2.47 and 2.93 Å", "O4": "1 Ga at 1.84 Å, 1 Ge at 1.86 Å (Ga–O–Ge 109°) and 1 Ca at 2.32 Å", "O5 and O7": "1 Ge at 1.75 to 1.76 Å, 1 Ga at 1.88 to 1.90 Å (Ge–O–Ga 121 to 122°) and 2 Ca (1 at 2.39 to 2.40 and 1 at 2.69 to 2.92 Å)", "O6": "1 Ge at 1.71 Å and 3 Ca (1 at 2.55, 1 at 2.60 and 1 at 2.65 Å)"}, "shortest_distances_of_other_pairs_Å": {"Ga–Ge": 3.02, "Ge–Ge": 3.13, "Ga–Ga": 3.17, "Ca–Ge": 3.34, "Ca–Ga": 3.68}, "lowest_mixture_of_other_formulas": [{"formula": "Ca3Ga2Ge3O12", "space_group": "Ia-3d", "share_of_atoms": 0.87, "formation_energy_eV_per_atom": -2.47, "structure_is_from": "the Materials Project"}, {"formula": "GeO2", "space_group": "P4_2/mnm", "share_of_atoms": 0.13, "formation_energy_eV_per_atom": -1.818, "structure_is_from": "the Materials Project"}], "energy_above_that_mixture_meV_per_atom": 31}, "notes_on_the_results": {"notes": ["Through its 8 O, Ca1 shares edges with 4 Ca, 2 Ga and 3 Ge, and corners with 2 Ga and 4 Ge. Through its 8 O, Ca2 shares edges with 4 Ca and 3 Ge, and corners with 4 Ga and 4 Ge. Through its 5 O, Ga shares edges with 1 Ca, 1 Ga and 1 Ge, and corners with 5 Ca and 3 Ge. Through its 6 O, Ge1 shares edges with 3 Ca and 2 Ga, and corners with 2 Ga and 2 Ge (Ge–O–Ge 118°). Through its 4 O, Ge2 shares corners with 6 Ca and 4 Ge (Ge–O–Ge 118 to 122°). Through its 4 O, Ge3 shares edges with 3 Ca, and corners with 3 Ca, 2 Ga and 1 Ge (Ge–O–Ge 122°).", "The formation energy is relative to fcc Ca, α-Ga, diamond Ge and O₂ molecules.", "No moments survive from a start with parallel spins.", "The band gap is indirect, from the zone-boundary point k = (0, 0, 0.5) to Γ. The least direct gap lies at Γ. Here k is in the reciprocal axes of the conventional cell."]}, "run_times": {"relaxation_and_ground_state": ["The learned potential PET-MAD, first guess at the structure, which DFT may not use (23 atoms): 14 s on 4 vCPUs (AMD EPYC).", "r²SCAN single point (23 atoms, 36 k-points, spin-polarised): 51 s on 4 vCPUs (AMD EPYC).", "r²SCAN single point (23 atoms, 144 k-points): 23 s on 16 vCPUs (AMD EPYC).", "r²SCAN relaxation (23 atoms, 36 k-points, 5 steps): 13 s on 16 vCPUs (AMD EPYC).", "r²SCAN single point with band energies (23 atoms, 36 k-points, bands at 88 k-points): 30 s on 16 vCPUs (AMD EPYC).", "r²SCAN single point with band energies (23 atoms, 36 k-points, bands at 21 k-points): 32 s on 4 vCPUs (AMD EPYC).", "Together these used 24 vCPU-minutes."]}}